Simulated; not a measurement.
{"molecule": "Ru(C2H4)", "what": "How (ethylene)ruthenium ionises, takes up an electron and breaks into ions, in the gas", "formula": "C2H4Ru", "ligands": {"C2H4": "ethylene"}, "about": "Each species is calculated as one molecule in vacuum, in its lowest form found. Molecules are chosen to fill series, and some have never been made.", "series": ["The ions of M(C2H4), in the gas", "The ions of RuL (L neutral), in the gas", "The ions of Ru(C2H4)(CO)ₙ, in the gas", "Ions by the loss of C2H4 from M(C2H4), in the gas", "Ions by the loss of L from RuL (L neutral), in the gas", "Ions by the loss of C2H4 from Ru(C2H4)(CO)ₙ, in the gas"], "method": {"program": "PySCF 2.15.1, with density fitting. Our own code converges most of its orbitals, by direct minimisation, moves the atoms, and does some of its sums in a faster order.", "structures": "Relaxed in ωB97X-D3(BJ) and def2-TZVP (def2-SVP on C and H past 12 atoms), with core potentials beyond Kr, and with diffuse s and p functions for an anion. Differences of its forces gave the harmonic vibrations. Hirshfeld's charges and spins rest on spherical, spin-restricted Hartree–Fock atoms in their ground configurations, with fractional fillings.", "search": "A neutral's shapes, conformers and spins were searched with the learned potential OrbMol-v2, and then with DFT. Each ion was relaxed in its likely spins, first in def2-SVP, from the neutral's structure, from forms that the potential proposed and, with up to 8 atoms, from stretched and bent ones. It's the lowest form that any start reached, even if its bonds changed. Other isomers weren't searched for, and may lie lower.", "energies": "Differences of single points on those structures, with all electrons and scalar relativity (X2C), in x2c-TZVPPall with diffuse s, p and d functions (on H, x2c-TZVPall with a diffuse s). Each electronic state is the lowest found in ωB97X-D3(BJ), and the other methods start from it. Open shells are unrestricted, and so is a singlet where that was found to lower it. The main method is ωB97M-V, whose VV10 term is added after convergence, and B2GP-PLYP is a double hybrid. Each species has the spin that is lowest in ωB97M-V, unless all three other functionals put another lower. PBE0, and r²SCAN more so, tend to spread a hole or an extra electron too widely, which makes such ions too stable. An anion counts only if it holds its electron, in ωB97M-V and at its own structure, since the energy of one that doesn't depends on the basis.", "CCSD(T)": "On BHandHLYP's determinant of the same state, in x2c-QZVPPall with diffuse s to f functions (on H, x2c-TZVPPall with diffuse s and p). The empty orbitals are cut to the natural ones with fillings over about 10⁻⁴, and MP2 adds the rest. The valence is correlated, with the outer core of groups 1 to 12 and the filled d shell of groups 13 and 14. It isn't extrapolated to a complete basis.", "shared_terms": "Every method's value includes the same spin–orbit shift, from two-component X2C with Boettger's screening, in a split-valence basis, with 30% exact and 70% non-collinear Slater exchange, whose spin part is scaled where a transition metal's spin would otherwise change. In tests that scaling itself lowered a state by up to 0.14 eV (2% of an ionisation energy), and which states had it isn't recorded. The shift can also miss much of a degenerate level's lowering, which matters most in small radicals of heavy metals. Adiabatic values and thresholds are for 0 K, with the same unscaled zero-point energies. Vertical ones have none. An affinity is positive where the anion lies below the neutral.", "neutrals_whose_search_was_refined_in_PBE0-D3(BJ)_in_dft": ["C2H4"]}, "checks_against_measurements": ["On 24 measured vertical ionisation energies of transition metals' compounds (d⁰ and d¹⁰ halides and oxides, metallocenes and two carbonyls), ωB97M-V is off by a mean of 0.22 eV (2.3%), which passes the limit of 5% that was set beforehand, as do its trends. It had no case like this one, so this counts as unchecked.", "On 23 measured adiabatic ionisation energies of transition metals' compounds (small oxides, carbonyls, Cp compounds and three monofluorides), ωB97M-V is off by a mean of 0.22 eV (2.9%), which passes the limit of 5% that was set beforehand, as do its trends. It had no case like this one, so this counts as unchecked.", "On 36 measured adiabatic electron affinities of transition metals' compounds (mostly oxides and carbonyls, with only two halides), ωB97M-V is off by a mean of 0.20 eV (9.8%), which passes the limit of 12% that was set beforehand, as do its trends. It had no case like this one, so this counts as unchecked.", "On 14 measured vertical detachment energies (two thirds of them of metal halides' closed-shell anions), ωB97M-V is off by a mean of 0.13 eV (2.7%), but that is too few to judge. It gave no value for 1 more. Its mean signed error is -2.0%, and its largest is 0.22 eV. Its differences between related molecules are 17% off, and 5 of the 5 that are clearly not zero have the right sign. The other methods' mean errors are PBE0-D3(BJ) 11.1% on 14, r²SCAN-D4 15.0% on 14, B2GP-PLYP-D3(BJ) 5.4% on 14, CCSD(T) 1.2% on 14.", "On 16 measured thresholds of dissociative ionisation (of halomethanes, three hydrides and three carbonyls), ωB97M-V is off by a mean of 0.25 eV (2.1%), which passes the limit of 3% that was set beforehand, as do its trends. It had no case like this one, so this counts as unchecked.", "Vertical affinities and the other thresholds have no check of their own."], "check_of_the_search": "120 of these molecules, of up to 25 atoms, were drawn at random and calculated again from other starts, with twice the search. Of 63 main-group ones, 59 kept their ionisation energies and adiabatic affinity within 0.05 eV (about 0.5% of an ionisation energy), and in 1 a value changed by over 0.2 eV or only one search found the ion. Of 57 with a transition metal, 54 kept their ionisation energies and adiabatic affinity within 0.05 eV (about 0.5% of an ionisation energy), and in none a value changed by over 0.2 eV or only one search found the ion.", "check_in_a_second_code": "Psi4 1.11 repeated ωB97M-V's single points for 56 small molecules drawn at random, from its own first guess and with no search for the electronic state. Of 99 adiabatic ionisation energies and affinities, 88 agree within 0.02 eV (about 0.2% of an ionisation energy, or 1% of an affinity), and 9 differ by over 0.1 eV. In 8 of those Psi4's total energies are the higher, as they would be if it stopped in a higher state. The median difference is 0.3 meV. ", "doubts": ["One determinant may give only part of the spin–orbit lowering of the free Ru, so thresholds that produce it may be too high.", "One determinant may give only part of the spin–orbit lowering of the free Ru⁺, so thresholds that produce it may be too high.", "One determinant may give only part of the spin–orbit lowering of the free Ru⁻, so thresholds that produce it may be too high.", "Some of these results are doubtful; see the notes after them."], "ionisation": {"vertical_ionisation_energy": {"eV": {"ωB97M-V": 6.94, "PBE0-D3(BJ)": 6.9, "r²SCAN-D4": 6.97, "B2GP-PLYP-D3(BJ)": 6.96, "CCSD(T)": 6.9}, "agreement": "They agree on its sign, and span 0.07 eV (1% of ωB97M-V's).", "of_which_eV": {"spin–orbit": 0.01}}, "adiabatic_ionisation_energy": {"eV": {"ωB97M-V": 6.72, "PBE0-D3(BJ)": 6.79, "r²SCAN-D4": 6.91, "B2GP-PLYP-D3(BJ)": 6.82, "CCSD(T)": 6.81}, "agreement": "They agree on its sign, and span 0.19 eV (3% of ωB97M-V's).", "of_which_eV": {"zero-point": 0.02, "spin–orbit": 0.0}}, "the_ion's_relaxation_from_the_neutral's_structure_in_ωB97M-V_eV": -0.24, "the_orbital_that_is_emptied_in_ωB97M-V": {"percent_on": {"Ru 4d": 97}, "rms_radius_Å": 1.1, "without_that_electron_it_is_a": "quartet"}}, "attachment": {"vertical_electron_affinity": {"eV": {"ωB97M-V": 0.36, "PBE0-D3(BJ)": 0.42, "r²SCAN-D4": 0.55, "B2GP-PLYP-D3(BJ)": 0.34, "CCSD(T)": 0.55}, "agreement": "They agree on its sign, and span 0.21 eV (58% of ωB97M-V's).", "of_which_eV": {"spin–orbit": 0.0}}, "adiabatic_electron_affinity": {"eV": {"ωB97M-V": 0.38, "PBE0-D3(BJ)": 0.44, "r²SCAN-D4": 0.57, "B2GP-PLYP-D3(BJ)": 0.36, "CCSD(T)": 0.57}, "agreement": "They agree on its sign, and span 0.21 eV (55% of ωB97M-V's).", "of_which_eV": {"zero-point": 0.02, "spin–orbit": 0.0}}, "anion's_vertical_detachment_energy": {"eV": {"ωB97M-V": 0.37, "PBE0-D3(BJ)": 0.42, "r²SCAN-D4": 0.55, "B2GP-PLYP-D3(BJ)": 0.35, "CCSD(T)": 0.55}, "agreement": "They agree on its sign, and span 0.20 eV (54% of ωB97M-V's).", "of_which_eV": {"spin–orbit": 0.0}}, "the_ion's_relaxation_from_the_neutral's_structure_in_ωB97M-V_eV": 0.0, "the_extra_electron's_orbital_in_the_relaxed_anion_in_ωB97M-V": {"percent_on": {"Ru 5s": 77, "Ru 4d": 6, "beyond the free atoms' filled and partly filled shells": 14}, "rms_radius_Å": 2.9, "without_that_electron_it_is_a": "triplet"}}, "breaking": {"a_threshold_is": "The least energy that an electron has to bring, for two parts at rest in their lowest forms. An ion can appear later than that, since no barrier or rate of breaking is calculated, and attachment happens only at the molecule's resonances, which aren't calculated either. A negative threshold means that the step gives out energy. To break a bond into neutrals or an ion pair, an electron usually has to excite the molecule first, which can take several eV more than the energy given. Only the breaks that are listed were calculated, and another, such as one within a ligand or the loss of H2 or HX, may need less.", "breaks": [{"parts": [{"species": "Ru", "name": "ruthenium atom", "spins": {"Ru": "quintet", "Ru⁺": "quartet", "Ru⁻": "quartet"}, "in_ωB97M-V_eV": {"adiabatic ionisation energy": 6.88, "adiabatic electron affinity": 0.95}}, {"species": "C2H4", "name": "ethylene", "spins": {"C2H4": "singlet", "C2H4⁺": "doublet"}, "in_ωB97M-V_eV": {"adiabatic ionisation energy": 10.23}, "notes": ["No form of C2H4⁻ was found that holds its electron and lies less than 1 eV above C2H4, in ωB97X-D3(BJ) and without zero-point energy."]}], "thresholds": [{"bond dissociation energy at 0 K": "Ru(C2H4) → Ru + C2H4", "eV": {"ωB97M-V": 1.55, "PBE0-D3(BJ)": 1.55, "r²SCAN-D4": 1.72, "B2GP-PLYP-D3(BJ)": 1.56, "CCSD(T)": 1.45}, "agreement": "They agree on its sign, and span 0.27 eV (17% of ωB97M-V's).", "of_which_eV": {"zero-point": -0.03, "spin–orbit": -0.01}}, {"dissociative ionisation": "e⁻ + Ru(C2H4) → Ru⁺ + C2H4 + 2 e⁻", "eV": {"ωB97M-V": 8.43, "PBE0-D3(BJ)": 8.86, "r²SCAN-D4": 9.23, "B2GP-PLYP-D3(BJ)": 8.71, "CCSD(T)": 8.66}, "agreement": "They agree on its sign, and span 0.80 eV (9% of ωB97M-V's).", "of_which_eV": {"zero-point": -0.03, "spin–orbit": -0.15}, "dissociation_energy_of_Ru(C2H4)⁺_into_these_in_ωB97M-V_eV": 1.71}, {"dissociative ionisation": "e⁻ + Ru(C2H4) → Ru + C2H4⁺ + 2 e⁻", "eV": {"ωB97M-V": 11.79, "PBE0-D3(BJ)": 11.76, "r²SCAN-D4": 11.89, "B2GP-PLYP-D3(BJ)": 11.83, "CCSD(T)": 11.92}, "agreement": "They agree on its sign, and span 0.16 eV (1% of ωB97M-V's).", "of_which_eV": {"zero-point": -0.09, "spin–orbit": -0.01}, "dissociation_energy_of_Ru(C2H4)⁺_into_these_in_ωB97M-V_eV": 5.07}, {"dissociative attachment": "e⁻ + Ru(C2H4) → Ru⁻ + C2H4", "eV": {"ωB97M-V": 0.61, "PBE0-D3(BJ)": 0.78, "r²SCAN-D4": 0.88, "B2GP-PLYP-D3(BJ)": 0.7, "CCSD(T)": 0.42}, "agreement": "They agree on its sign, and span 0.46 eV (75% of ωB97M-V's).", "of_which_eV": {"zero-point": -0.03, "spin–orbit": -0.01}, "dissociation_energy_of_Ru(C2H4)⁻_into_these_in_ωB97M-V_eV": 0.99}, {"ion pair": "e⁻ + Ru(C2H4) → Ru⁻ + C2H4⁺ + e⁻", "eV": {"ωB97M-V": 10.84, "PBE0-D3(BJ)": 10.99, "r²SCAN-D4": 11.05, "B2GP-PLYP-D3(BJ)": 10.97, "CCSD(T)": 10.89}, "agreement": "They agree on its sign, and span 0.21 eV (2% of ωB97M-V's).", "of_which_eV": {"zero-point": -0.09, "spin–orbit": -0.01}}]}], "notes": ["In ωB97M-V the lowest dissociative ionisation here is e⁻ + Ru(C2H4) → Ru⁺ + C2H4 + 2 e⁻, at 8.43 eV. It's the lowest in the other methods too."]}, "structures": [{"species": "Ru(C2H4)", "spin": "triplet", "⟨S²⟩_in_ωB97M-V": 2.01, "spins_relaxed": ["singlet", "triplet", "quintet"], "electronic_energies_of_other_low_spins_over_this_one_eV": {"singlet": {"ωB97M-V": 0.31, "PBE0-D3(BJ)": 0.34, "r²SCAN-D4": 0.38, "B2GP-PLYP-D3(BJ)": 0.32, "note": "This is a mixture of spins (⟨S²⟩ is 1.00 in ωB97M-V), so the pure singlet's gap may differ much. It's probably about twice as large."}}, "starts_relaxed": {"by the learned potential": 126, "by DFT": 15}, "in_ωB97X-D3(BJ)": {"parts": [{"part": "Ru", "count": 1, "Hirshfeld_charge_e": 0.25, "Hirshfeld_spin": 1.97}, {"part": "C2H4", "count": 1, "distances_Å": {"Ru–C": [2.046, 2.046]}, "Hirshfeld_charge_e": -0.25, "Hirshfeld_spin": 0.03}], "zero_point_energy_eV": 1.43, "harmonic_wavenumbers_cm⁻¹": "490 492 601 809 829 952 994 1185 1217 1454 1517 3090 3102 3156 3174", "atoms_Å": "Ru 0.000 0.000 0.000; C -0.177 0.332 -2.011; C 1.201 0.287 -1.631; H -0.610 -0.510 -2.551; H -0.634 1.291 -2.252; H 1.798 -0.588 -1.888; H 1.775 1.213 -1.589"}}, {"species": "Ru(C2H4)⁺", "spin": "quartet", "⟨S²⟩_in_ωB97M-V": 3.76, "spins_relaxed": ["doublet", "quartet", "sextet"], "electronic_energies_of_other_low_spins_over_this_one_eV": {"doublet": {"ωB97M-V": 0.5, "PBE0-D3(BJ)": 0.55, "r²SCAN-D4": 0.51, "B2GP-PLYP-D3(BJ)": 0.6, "note": "This is a mixture of spins (⟨S²⟩ is 1.38 in ωB97M-V), so the pure doublet's gap may differ much."}}, "starts_relaxed": {"by the learned potential": 32, "by DFT": 7}, "in_ωB97X-D3(BJ)": {"parts": [{"part": "Ru", "count": 1, "Hirshfeld_charge_e": 0.8, "Hirshfeld_spin": 2.91}, {"part": "C2H4", "count": 1, "distances_Å": {"Ru–C": [2.186, 2.186]}, "Hirshfeld_charge_e": 0.2, "Hirshfeld_spin": 0.09}], "zero_point_energy_eV": 1.452, "harmonic_wavenumbers_cm⁻¹": "324 355 566 825 988 1016 1044 1231 1298 1466 1577 3131 3143 3220 3239", "atoms_Å": "Ru 0.000 0.000 0.000; C -0.116 0.405 -2.145; C 1.217 0.353 -1.781; H -0.609 -0.463 -2.574; H -0.619 1.360 -2.275; H 1.796 -0.557 -1.918; H 1.785 1.266 -1.618"}}, {"species": "Ru(C2H4)⁻", "spin": "doublet", "⟨S²⟩_in_ωB97M-V": 1.46, "spins_relaxed": ["doublet", "quartet"], "electronic_energies_of_other_low_spins_over_this_one_eV": {"quartet": {"ωB97M-V": 0.2, "PBE0-D3(BJ)": 0.09, "r²SCAN-D4": 0.17, "B2GP-PLYP-D3(BJ)": 0.13}}, "starts_relaxed": {"by the learned potential": 28, "by DFT": 6}, "in_ωB97X-D3(BJ)": {"parts": [{"part": "Ru", "count": 1, "Hirshfeld_charge_e": -0.49, "Hirshfeld_spin": 1.05}, {"part": "C2H4", "count": 1, "distances_Å": {"Ru–C": [2.045, 2.045]}, "Hirshfeld_charge_e": -0.51, "Hirshfeld_spin": -0.05}], "zero_point_energy_eV": 1.405, "harmonic_wavenumbers_cm⁻¹": "474 506 625 756 802 917 947 1165 1198 1446 1505 3045 3059 3100 3121", "atoms_Å": "Ru 0.000 0.000 0.000; C 1.571 1.037 -0.799; C 1.080 1.693 0.384; H 1.371 1.479 -1.779; H 2.528 0.509 -0.761; H 0.515 2.624 0.285; H 1.672 1.654 1.303"}}], "notes_on_the_results": {"doubts": ["In ωB97M-V, Ru(C2H4)⁻ is a mixture of spins (⟨S²⟩ is 1.46, against 0.75 for a pure doublet), and no energy is corrected for that.", "In ωB97M-V, Ru(C2H4)⁻ at the neutral's structure is a mixture of spins (⟨S²⟩ is 1.46, against 0.75 for a pure doublet), and no energy is corrected for that."]}, "run_times": ["search over shapes, conformers and spins, with the learned potential OrbMol-v2 (7 atoms): 72 s on 4 vCPUs (AMD EPYC).", "ωB97X-D3(BJ) relaxations of a neutral species, with its vibrations, and its single points in four functionals and with spin–orbit coupling, and its ions at that structure, its Hartree–Fock orbitals and its dipole in small fields, in PySCF, 3 runs (1 to 7 atoms): 58 to 1,022 s each on 4 vCPUs (AMD EPYC, Intel Xeon).", "CCSD(T) in a quadruple-zeta basis, in PySCF, 6 runs (7 atoms): 294 to 792 s each on 8 vCPUs (AMD EPYC, Intel Xeon).", "search over the ions' shapes, conformers and spins, with the learned potential OrbMol-v2, 2 runs (6 to 7 atoms): 19 to 25 s each on 4 vCPUs (AMD EPYC, Intel Xeon).", "ωB97X-D3(BJ) relaxations of a cation, with its vibrations, and its single points in four functionals and with spin–orbit coupling, in PySCF, 3 runs (1 to 7 atoms): 63 to 490 s each on 4 vCPUs (AMD EPYC, Intel Xeon).", "ωB97X-D3(BJ) relaxations of an anion, with its vibrations, and its single points in four functionals and with spin–orbit coupling, in PySCF, 2 runs (1 to 7 atoms): 84 to 695 s each on 4 vCPUs (AMD EPYC).", "CCSD(T) in a quadruple-zeta basis, in PySCF, 5 runs (1 to 6 atoms): 15 to 47 s each on 4 vCPUs (AMD EPYC).", "ωB97X-D3(BJ) relaxations of an anion, in PySCF (6 atoms): 246 s on 4 vCPUs (Intel Xeon)."]}